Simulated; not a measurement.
{"property": "capture of carriers at a defect's level", "host": "wurtzite AlN", "formula": "AlN", "space_group": "P6_3mc", "defect": "Y on a site of Al next to a vacancy of N", "symbol": "Y_Al–v_N", "level": "(+3/+2)", "series": ["Capture at the levels of Y_Al–v_N in wurtzite AlN", "Capture at the (+3/+2) level of Y_Al in wurtzite AlN, alone and with a neighbouring defect", "Capture at the (+3/+2) level of v_N in wurtzite AlN, alone and with a neighbouring defect"], "method": "Every value is calculated by DFT, and not measured, in our plane-wave PAW DFT code. Each is under its method's name: the screened hybrid HSE06; DD-r²SCAN, which is r²SCAN with a share of 1/ε∞ = 0.236 of unscreened exact exchange; the middle-range hybrid HISS; or plain r²SCAN, whose gap is too narrow. The cell has 160 sites, on r²SCAN's lattice, with one mean-value k-point and smooth cutoffs centred on 480 eV (HSE06 and HISS) and 510 eV (DD-r²SCAN and r²SCAN). Each charge's start came from a search of many sites, shapes and spins in r²SCAN and HSE06, on an earlier build. HSE06 relaxed those starts. To find two states that a downhill path joins, one charge's structure is then given the other charge and relaxed. Each method relaxed both states at those spins, and followed each along the line through the minima, with closed shells kept unpolarised. Lower electronic states were searched for at both minima's structures, and not at the other points. The points take a looser SCF tolerance than the default, which moved a test's energy by under 0.2 meV. Where the carrier leaves its orbital on the defect, the difference of the two curves is extended as a straight line. Levels have Kumagai and Oba's correction (Phys. Rev. B 89, 195205), and count from that method's own band edges. The ions beyond the cell are added, as a second vibration that a point charge displaces, to the relaxation energies, Huang–Rhys factors, light, barriers and cross-sections. Cross-sections follow Alkauskas, Yan and Van de Walle (Phys. Rev. B 90, 075202), on each method's anharmonic curves. All take HSE06's electron–phonon coupling with the bands within 26 meV of the edge, uncorrected for the cell's charge, and a point charge's Sommerfeld factor at HSE06's harmonic mean mass. That analysis is by our own code. There is no spin–orbit coupling, dispersion term, vibrational entropy or narrowing of the gap by vibrations.", "lab_check": {"result": "This kind missed most of the marks that were set before it was compared with measurements. Only its levels passed. The figures are HSE06's, mostly for Si, Ge and GaN, and no gate oxide or silicon nitride was checked.", "levels": "Passed in HSE06 and DD-r²SCAN, and missed in the other two. 55 of 57 were found, and missed by 0.13 eV on average (10% of the gap), and by up to 0.67. DD-r²SCAN's missed by 0.13, HISS's by 0.18 and r²SCAN's by 0.28. Differences within a host missed by 0.14 eV, which is 90% of their mean size, though those over 0.2 eV had the right sign in 93% of pairs. The only three in oxides (Ga₂O₃ and ZnO) were all about 0.4 eV too shallow (34 to 71% of their depth). HSE06's gaps of GaN and AlN are 8% too narrow, and the other hybrids' 5 to 16% too wide. Oxides' gaps may be further off.", "relaxation_energies": "Missed. 20 were too large by 0.17 eV on average (53% of the measured mean), as an offset and not a factor, and the other hybrids' were larger still. In GaN about 0.07 eV of that comes from how the measured ones are defined. Changes within a host were good to 28%, and those over 0.1 eV had the right sign in 96% of pairs. Ten phonon energies were 37% too low, largely as they leave out the ions beyond the cell.", "light": "Missed. All 16 energies were too low, by 0.45 eV on average (17%; DD-r²SCAN's missed by 12% and HISS's by 11%) and by up to 1.3 in ZnO, though changes over 0.2 eV within a host all had the right sign. Ten widths in GaN were within 11% on average, but their order was unreliable.", "cross_sections": "Missed badly. 30 of 44 got a value. The 16 that release under three times their relaxation energy were off by a median factor of 10, and by up to 10⁵. The other 14 were off by a median factor of about 6,000, and by up to 10¹⁰ or more, nearly all too low, as were all 7 at attractive centres.", "barriers": "Missed. The cross-sections' own had a value for only 11, which missed by 0.02 eV on average, or as much as their size. Of the 16 classical barriers on the curves, 8 were under 0.1 eV, and the rest were 0.12 to 2.3 eV. So a high barrier or a small cross-section here doesn't show that the real capture is slow."}, "known_error": "A random sample, of 69 levels of 25 defects, was repeated in HSE06 in a cell about twice as large, at one k-point. In gaps over 2 eV the levels moved by 0.3% of the gap on average, the relaxation energies by 1.5% of their mean and the barriers by 5% of theirs. In narrower gaps those were 1.3%, 7% and 27%, the last mostly in a few cases. Cross-sections typically moved under twofold, but at worst by over 10⁵ (in Ge). By the later, fuller set of those repeats, about one in nine distances between the minima, and one in seven Huang–Rhys factors, moved by 10% or more. Searching 26 crossings in all coordinates changed their barriers by about 20% of their mean, and lowered 5 by over 0.1 eV. In a small cell, VASP's HSE06 repeated 172 sums of the two relaxation energies to 0.3% of their mean in the wider gaps, and to 0.5% in the narrower. In one more it ended in another electronic state, and was 55% higher. A barrier that rests on an extended curve is rough. Searching 61 defects again, with three times the random moves, found a lower state at 7 of their 183 stable charges (4%).", "definitions": "Q is the mass-weighted distance along the straight line from the higher charge's minimum (x = 0) to the lower's (x = 1). A charge's relaxation energy is its energy at the other's structure above its own minimum. Its phonon energy is from the cell's curvature along Q about that minimum, and its Huang–Rhys factor counts the phonons in its relaxation. A barrier on the curves is the least classical energy at which the two states meet, with the carrier at its band's edge. Tunnelling or a crossing off the line can make a real activation energy far lower, and a repulsive centre's field adds to it. Marcus's is (released − λ)²/4λ, for the mean relaxation energy λ, where the two are within twofold. A capture is inverted if it releases more than the final charge's relaxation energy. Light's energies are vertical ones, between the level and that band's edge. They're given where they lie in the gap and both charges keep the carrier on the defect, and don't show that it glows. A width is at half height, for a Gaussian. It takes one vibration along the line for all those in the cell, and so is narrower than they would give wherever soft and stiff ones both take part. A cross-section is for direct capture by many phonons alone, into one final structure, and is the coefficient over √(3kT/m), with the density-of-states mass. It leaves out capture through excited or hydrogen-like states, other vibrations, Auger capture and light, so a real one can be far larger. The carrier is taken to be in its band, though many oxides trap holes by themselves. A host's atom between the sites, with an empty site beside it, has sometimes just swung aside by about 1 Å, with its bonds whole. A small v is a vacancy.", "band_gap_eV": {"HSE06": 5.59, "DD-r²SCAN": 6.65, "HISS": 6.62, "r²SCAN": 4.91}, "level_above_valence_band_eV": {"HSE06": 0.84, "DD-r²SCAN": 1.24, "HISS": 1.24, "r²SCAN": 0.24}, "distance_between_the_minima_u½Å": {"HSE06": 2.47, "DD-r²SCAN": 2.4, "HISS": 2.41, "r²SCAN": 2.4}, "longest_move_of_an_atom_Å": {"HSE06": 0.29, "DD-r²SCAN": 0.28, "HISS": 0.28, "r²SCAN": 0.27}, "part_of_each_relaxation_energy_from_ions_beyond_the_cell_eV": 0.2, "states": [{"charge": 3, "net_spin_μB": 0, "structure_in_HSE06": "One Y lies 0.39 Å from a 4-fold site of Al, with 4 N at 2.13 to 2.83 Å. A 4-fold site of N is empty, 1.52 Å from the Y. Of the host's other atoms, these have drawn together: Al–N from 3.08 to 2.09 Å.", "relaxation_energy_eV": {"HSE06": 0.98, "DD-r²SCAN": 1.03, "HISS": 1.08, "r²SCAN": 0.89}, "phonon_energy_meV": {"HSE06": 32, "DD-r²SCAN": 34, "HISS": 35, "r²SCAN": 32}, "Huang_Rhys_factor": {"HSE06": 26.0, "DD-r²SCAN": 26.0, "HISS": 27.0, "r²SCAN": 23.0}}, {"charge": 2, "net_spin_μB": 1, "structure_in_HSE06": "One Y lies 0.31 Å from a 4-fold site of Al, with 4 N at 2.14 to 2.83 Å. A 4-fold site of N is empty, 1.61 Å from the Y. Of the host's other atoms, these have drawn together: Al–N from 3.08 to 2.22 Å.", "relaxation_energy_eV": {"HSE06": 1.08, "DD-r²SCAN": 1.11, "HISS": 1.15, "r²SCAN": 1.04}, "phonon_energy_meV": {"HSE06": 37, "DD-r²SCAN": 39, "HISS": 39, "r²SCAN": 37}, "Huang_Rhys_factor": {"HSE06": 26.0, "DD-r²SCAN": 26.0, "HISS": 26.0, "r²SCAN": 25.0}}], "electron_capture": {"reaction": "Y_Al–v_N(+3) + e⁻ → Y_Al–v_N(+2)", "centre": "attractive", "energy_released_eV": {"HSE06": 4.75, "DD-r²SCAN": 5.41, "HISS": 5.37, "r²SCAN": 4.66}, "barrier_rests_on_an_extended_curve_in": "HSE06, DD-r²SCAN and r²SCAN", "barrier_on_the_curves_eV": {"HSE06": "over 2.5", "DD-r²SCAN": "over 2.5", "HISS": "over 2.5", "r²SCAN": "over 2.5"}, "Marcus's_barrier_eV": {"HSE06": "over 2.5", "DD-r²SCAN": "over 2.5", "HISS": "over 2.5", "r²SCAN": "over 2.5"}, "emitted_light_eV": {"HSE06": 3.67, "DD-r²SCAN": 4.3, "HISS": 4.22, "r²SCAN": 3.63}, "its_width_at_0_K_eV": {"HSE06": 0.54, "DD-r²SCAN": 0.55, "HISS": 0.56, "r²SCAN": 0.53}, "absorbed_light_that_frees_the_carrier_eV": {"DD-r²SCAN": 6.44, "HISS": 6.46}, "doubts_on_the_cross_section": "In HSE06 the capture releases over three times its relaxation energy, where one vibration gives far too little, and other routes usually take over. An attractive centre often captures much faster through its hydrogen-like states.", "direct_multiphonon_cross_section_at_300_K_cm²": {"HSE06": "under 1e-24", "DD-r²SCAN": "under 1e-24", "HISS": "under 1e-24", "r²SCAN": "under 1e-24"}, "in_HSE06": {"coupling_eV_per_u½Å": 0.074, "coupling_taken_at": "Y_Al–v_N(+2)", "Sommerfeld_factor_at_300_K": 33.0}}, "hole_capture": {"reaction": "Y_Al–v_N(+2) + h⁺ → Y_Al–v_N(+3)", "centre": "repulsive", "energy_released_eV": {"HSE06": 0.84, "DD-r²SCAN": 1.24, "HISS": 1.24, "r²SCAN": 0.24}, "barrier_on_the_curves_eV": {"HSE06": 0.01, "DD-r²SCAN": 0.01, "HISS": 0.01, "r²SCAN": 0.13}, "Marcus's_barrier_eV": {"HSE06": 0.01, "DD-r²SCAN": 0.01, "HISS": 0.0, "r²SCAN": 0.13}, "emitted_light_eV": {"DD-r²SCAN": 0.21, "HISS": 0.16}, "absorbed_light_that_frees_the_carrier_eV": {"HSE06": 1.92, "DD-r²SCAN": 2.35, "HISS": 2.39, "r²SCAN": 1.28}, "doubts_on_the_cross_section": "A point charge overstates the repulsion of so heavy or weakly screened a carrier.", "direct_multiphonon_cross_section_at_300_K_cm²": {"HSE06": 4.7e-21, "DD-r²SCAN": 4.1e-21, "HISS": 4.6e-21, "r²SCAN": 3.7e-23}, "its_range_among_the_hybrids_in_decades": 0.1, "in_HSE06": {"coupling_eV_per_u½Å": 0.0089, "coupling_taken_at": "Y_Al–v_N(+3)", "Sommerfeld_factor_at_300_K": 4.3e-06, "coefficient_at_300_K_cm³_per_s": 4.3e-14, "cross_section_cm²": {"150 K": 1.3e-22, "450 K": 2.4e-20}, "its_activation_energy_near_300_K_eV": 0.11}}, "agreement_between_methods": {"the_level_lies": {"in the gap's lower half": "HSE06, DD-r²SCAN, HISS and r²SCAN"}, "the_lower_barrier_on_the_curves_is": {"the hole's": "HSE06, DD-r²SCAN, HISS and r²SCAN"}, "the_electron's_capture_is": {"inverted": "HSE06, DD-r²SCAN, HISS and r²SCAN"}, "the_hole's_capture_is": {"not inverted": "HSE06 and r²SCAN", "inverted": "DD-r²SCAN and HISS"}, "range_of_λ_among_the_hybrids_as_percent_of_its_mean": 8}, "atoms_in_HSE06": {"orbital_that_takes_the_carrier": "By Löwdin's projections at x = 0.5 and one k-point, which can make like atoms differ, it has 24% on Y1 (mostly d), 17% on Al2 (mostly p) and 17% on Al1 (mostly p), and 4% on the half of the atoms that is furthest from the defect.", "bonds_and_near_distances_that_change_most_Å_from_+3_to_+2": ["Al1–Al2 3.964 → 3.467", "Al3–Al2 4.145 → 3.819", "Al1–Al3 4.144 → 3.820", "Y1–Al2 3.33 → 3.16", "Y1–Al1 3.33 → 3.16", "Al3–N6 2.095 → 2.225", "Al3–Al4 2.598 → 2.657", "Al3–Al5 2.596 → 2.654", "Al3–Al6 2.597 → 2.653", "Al2–N5 1.804 → 1.845", "Al1–N4 1.804 → 1.845"], "shortest_distances_between_a_vacancy's_neighbours_Å": ["Al–Y 3.33 → 3.16 (3.11 in the perfect crystal)", "Al–Y 3.33 → 3.16 (3.11 in the perfect crystal)", "Al–Y 3.41 → 3.37 (3.07 in the perfect crystal)", "Al–Al 3.96 → 3.47 (3.11 in the perfect crystal)", "Al–Al 4.14 → 3.82 (3.07 in the perfect crystal)", "Al–Al 4.14 → 3.82 (3.07 in the perfect crystal)"], "columns": "atom | place at x = 0, in Å from the defect's middle | move to x = 1, in Å | moments at x = 0 and 1, in μB | Bader charges likewise", "nearest_atoms": ["Y1 | 0.00 0.74 0.18 | 0.00 0.08 0.02 | 0.00 0.23 | 1.98 1.83", "N1 | -1.66 2.00 -0.24 | -0.04 0.03 -0.01 | 0.00 0.01 | -2.30 -2.32", "N2 | 1.66 2.00 -0.24 | 0.04 0.03 -0.01 | 0.00 0.01 | -2.30 -2.32", "N3 | 0.00 1.02 2.37 | 0.00 0.01 0.03 | 0.00 0.00 | -2.34 -2.35", "Al1 | -1.98 -1.92 0.57 | 0.25 0.10 -0.09 | 0.00 0.18 | 2.40 2.15", "Al2 | 1.98 -1.92 0.57 | -0.25 0.10 -0.09 | 0.00 0.18 | 2.40 2.15", "Al3 | 0.00 -0.76 -2.88 | 0.00 -0.01 0.12 | 0.00 0.05 | 2.46 2.44", "N4 | -3.09 -0.72 -0.20 | 0.02 -0.01 0.01 | 0.00 0.02 | -2.48 -2.48", "N5 | 3.09 -0.72 -0.20 | -0.02 -0.01 0.01 | 0.00 0.02 | -2.48 -2.48", "N6 | 0.00 -0.73 -4.98 | 0.00 -0.01 -0.01 | 0.00 0.00 | -2.52 -2.51", "Al4 | 0.00 1.17 -4.62 | 0.00 -0.03 0.02 | 0.00 0.00 | 2.48 2.48", "Al5 | 1.65 -1.70 -4.65 | -0.01 0.00 0.01 | 0.00 0.00 | 2.48 2.48", "Al6 | -1.66 -1.70 -4.65 | 0.02 0.00 0.01 | 0.00 0.00 | 2.48 2.48"]}, "curves_in_HSE06": {"columns": "x | Q in u½Å | the cell's energy in eV above its own minimum, of Y_Al–v_N(+3) | of Y_Al–v_N(+2). Brackets mark a point that the curve leaves out, as one charge's electrons are changing their state there or before it, and a dash one that wasn't obtained.", "points": ["-1.85 | -4.57 | 2.612 | (5.866)", "-1.37 | -3.38 | 1.408 | 4.301", "-0.90 | -2.21 | 0.601 | 2.880", "-0.43 | -1.06 | 0.137 | 1.716", "0.00 | 0.00 | 0.000 | 0.884", "0.25 | 0.62 | 0.048 | 0.512", "0.50 | 1.23 | 0.192 | 0.234", "0.75 | 1.85 | 0.435 | 0.060", "1.00 | 2.47 | 0.779 | 0.000", "1.38 | 3.42 | 1.495 | 0.151", "1.76 | 4.35 | 2.397 | 0.610", "2.14 | 5.29 | (3.442) | 1.403", "2.55 | 6.29 | (4.586) | 2.585"]}, "repeats": {"HSE06_in_72_sites_at_one_k_point": {"level_above_valence_band_eV": 0.79, "distance_u½Å": 2.51, "relaxation_energies_eV": [0.98, 1.08], "barriers_eV": {"electron": "over 2.5", "hole": 0.01}, "sum_of_that_cell's_own_two_relaxation_energies_at_those_structures_eV": {"HSE06 in our DFT code": 1.54, "HSE06 in VASP 6.6.1, at 600 eV": 1.542, "the RPA on HSE06's orbitals, in our DFT code, for which one k-point is rough, above all in a narrow gap": 1.583}}, "HSE06_in_320_sites_at_one_k_point": {"level_above_valence_band_eV": 0.91, "distance_u½Å": 2.59, "relaxation_energies_eV": [0.99, 1.1], "barriers_eV": {"electron": "over 2.5", "hole": 0.0}, "cross_sections_at_300_K_cm²": {"electron": "under 1e-24", "hole": 2.8e-21}}}, "host_crystal": {"primitive_cell_Å": ["3.1071 0.0000 0.0000", "-1.5536 2.6908 0.0000", "0.0000 0.0000 4.9789"], "supercell_matrix": [[-4, 0, 0], [1, -2, 2], [2, 5, 0]], "nearest_image_Å": 12.4, "means_over_directions_in_r²SCAN": {"optical_permittivity": 4.24, "static_permittivity": 8.23, "mean_longitudinal_optical_phonon_meV": 113}, "masses_of_one_band_and_valley_in_HSE06": {"electron": {"density_of_states": 0.3, "harmonic_mean": 0.3}, "hole": {"density_of_states": 1.6, "harmonic_mean": 0.64}}}, "run_times": ["HSE06 relaxation and search for lower electronic states in our DFT code, 3 runs (159 atoms): 17 to 28 s each on one H100.", "HSE06 in our DFT code: both charges' relaxations, the points of both curves, and the searches for lower electronic states, 3 runs (71 to 319 atoms): 89 to 302 s each on one H100.", "HSE06 relaxation of the perfect supercell, and band edges in the primitive cell, in our DFT code, 3 runs (72 to 320 atoms): 11 to 24 s each on one H200.", "HSE06 electron–phonon couplings with the band edges in our DFT code, 2 runs (159 to 319 atoms): 77 to 230 s each on one H100.", "DD-r²SCAN in our DFT code: both charges' relaxations, the points of both curves, and the searches for lower electronic states (159 atoms): 174 s on one H100.", "DD-r²SCAN relaxation of the perfect supercell, and band edges in the primitive cell, in our DFT code (160 atoms): 17 s on one H200.", "HISS in our DFT code: both charges' relaxations, the points of both curves, and the searches for lower electronic states (159 atoms): 282 s on one H100.", "HISS relaxation of the perfect supercell, and band edges in the primitive cell, in our DFT code (160 atoms): 34 s on one H200.", "r²SCAN in our DFT code: both charges' relaxations, the points of both curves, and the searches for lower electronic states (159 atoms): 403 s on 32 vCPUs (Intel Xeon 6975P-C).", "r²SCAN relaxation of the perfect supercell, and band edges in the primitive cell, in our DFT code (160 atoms): 12 s on one H200.", "two points in the RPA on HSE06's orbitals in our DFT code, in the small cell, 2 runs (71 atoms): 84 to 124 s each on one H100."]}